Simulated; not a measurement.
{"formula": "LaPdSb3", "space_group": "Pbcm", "property": "Bader charges", "method": {"name": "r²SCAN+rVV10, with Bader's analysis of the density", "program": "our DFT code", "known_error": "In our tests on over 100 crystals, our DFT code's and VASP's mean charges of an element differed by 0.01 e in the median, and by about 0.3 e at most, in perchlorates, where our DFT code's match a calculation with all the electrons."}, "notes": ["Sites are numbered by element in the order of the structure's list, and are given only where an element's atoms differ by 0.05 e or more.", "A Bader charge is not an oxidation state: in a salt it's usually smaller, and in an alloy it also counts how the atoms share the space.", "Our own script averages the atoms' charges, and gives any maximum of the density on a bond between two like atoms of a non-metal or metalloid to those atoms.", "Electrons between the atoms, as in an electride, count as an atom's unless the density has a maximum there.", "The values leave out spin–orbit coupling."], "structure": {"cell": {"a": 13.048, "b": 6.363, "c": 12.541}, "sites": [["La", "4c", 0.1984, 0.25, 0], ["La", "4d", 0.1913, 0.7255, 0.25], ["Pd", "8e", 0.4, 0.5494, 0.6342], ["Sb", "4c", 0.4735, 0.25, 0], ["Sb", "4c", 0.7322, 0.25, 0], ["Sb", "4d", 0.2786, 0.2355, 0.25], ["Sb", "4d", 0.4372, 0.5783, 0.25], ["Sb", "8e", 0.0028, 0.5116, 0.622]], "relaxed_in": "r²SCAN+rVV10", "starting_structure": "a measured one from the Crystallography Open Database"}, "values": {"mean_charges_e": {"La": 1.51, "Pd": -0.55, "Sb": -0.32}, "charges_of_unlike_sites_e": {"Sb1": 0.36, "Sb2": -0.62, "Sb3": -0.66, "Sb4": 0.2, "Sb5": -0.6}, "mean_basin_volumes_Å3": {"La": 22.9, "Pd": 18.9, "Sb": 29.4}}, "ground_state": {"method": "r²SCAN+rVV10", "program": "our DFT code", "energy_above_hull_meV_per_atom": 0, "magnetic_order": "none"}, "run_times": {"this_property": ["Our DFT code, r²SCAN+rVV10 single point with Bader charges (40 atoms, 90 k-points): 94 s on 16 vCPUs (AMD EPYC)."]}}